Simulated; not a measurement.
{"formula": "Ag2SiS3", "space_group": "P2_1/c", "property": "quasiparticle band gap", "method": {"name": "G₀W₀ from r²SCAN with the DFT code's correction for the incomplete basis, without phonons or spin–orbit coupling, but for the values that name the coupling", "program": "The DFT code, with the basis correction from", "known_error": "In our tests on 29 compounds of Ag, G₀W₀ from r²SCAN with the basis correction and the self-energy's diagonal alone missed 16 measured band gaps by 0.2 eV on average (by 7% in the median) and by 0.4 at worst, and was too wide in 4 and too narrow in 12. It lay from 0.27 eV below to 0.70 eV above the 13 measured optical gaps, which excitons can lower, and differed from them by 9% in the median. Spin–orbit coupling was included in those tests."}, "notes": ["For the gap with spin–orbit coupling, each band edge is moved as the coupling moves it in r²SCAN.", "Excitons absorb light below this gap: by some tens of meV in a covalent semiconductor, by up to several tenths of an eV in an oxide, and by 1 to 4 eV where molecular ions or separate groups, such as NO₂⁻ or VO₄³⁻, hold them.", "Coordinates of k are in the reciprocal axes of the conventional cell."], "caution": "The crystal's structure or ground state is in some doubt; see the notes after the results.", "values": {"band_gap_eV": 2.82, "gap_type": "indirect", "valence_top_at": "zone-boundary point k = (0.5, 0.5, −0.5)", "conduction_bottom_at": "Γ", "least_direct_gap_eV": 3.01, "least_direct_gap_at": "Γ", "numerical_error_eV": 0.25, "quasiparticle_weight_at_valence_top": 0.77, "quasiparticle_weight_at_conduction_bottom": 0.8, "gap_between_the_same_states_in_r²SCAN_eV": 1.85, "gap_between_the_same_states_with_bare_exchange_eV": 9.0, "band_gap_with_spin_orbit_eV": 2.8, "least_direct_gap_with_spin_orbit_eV": 2.99}, "structure": {"cell": {"a": 6.642, "b": 6.657, "c": 13.241, "beta": 118.19}, "sites": [["Ag", "4e", 0.0089, 0.1092, 0.3931], ["Ag", "4e", 0.2559, 0.5299, 0.7522], ["Si", "4e", 0.3447, 0.6547, 0.4995], ["S", "4e", 0.0589, 0.7499, 0.3485], ["S", "4e", 0.3478, 0.1705, 0.0199], ["S", "4e", 0.391, 0.7035, 0.1501]], "relaxed_in": "r²SCAN", "starting_structure": "a calculated one from the Materials Project"}, "ground_state": {"method": "r²SCAN", "program": "dft", "energy_above_hull_meV_per_atom": 3, "band_gap_eV": 1.85, "magnetic_order": "none"}, "notes_on_the_results": {"notes": ["On 16 k-points, with the screening and the empty bands cut off at 100 eV, G₀W₀'s gap is an unconverged 2.47 eV between the final edge states. Extrapolating the mesh, from 8 and 16 points, changes that by 0.00 eV. The DFT code's own correction for the incomplete basis, taken from two further runs on that finer mesh, one without it and one with it and with the program's own choice of bands and screening cutoff, changes it by +0.35 eV. The numerical error is about ±0.25 eV, mostly from the basis. The basis's share of that error isn't measured for this crystal, but is taken as 40% of the correction, and at least 0.25 eV.", "The compact d levels of Ag converge very slowly with the basis in GW, so where they form a band edge, the gap rests on the DFT code's correction for that basis, and may be off by a few tenths of an eV.", "Spin–orbit coupling changes r²SCAN's gap by under 0.02 eV.", "As is usual, this G₀W₀ takes only the self-energy's diagonal, and linearises the quasiparticle equation. The weights Z are from the runs without the basis correction.", "The DFT code gives the quasiparticle levels and their correction for the basis, and our own scripts extrapolate them in k-points and interpolate them onto a denser mesh of k-points.", "The remaining notes are on the crystal's structure and ground state.", "Learned potentials relaxed some other structures of this formula and put them higher, and DFT didn't calculate them, so one may still be lower."]}, "run_times": {"this_property": ["G₀W₀@r²SCAN quasiparticle energies with their ground state (24 atoms, 8 k-points, 1,292 bands, 100 eV screening cutoff): 9.1 min on 16 vCPUs (AMD EPYC).", "G₀W₀@r²SCAN quasiparticle energies with their ground state (24 atoms, 16 k-points, 1,292 bands, 100 eV screening cutoff): 23 min on 60 vCPUs (Intel Xeon).", "r²SCAN single point with band energies (24 atoms, 18 k-points, bands at 3 k-points): 13 s on 4 vCPUs (AMD EPYC).", "G₀W₀@r²SCAN quasiparticle energies without the basis correction, with their ground state (24 atoms, 16 k-points, 1,292 bands, 100 eV screening cutoff): 8.8 min on 4 vCPUs (Intel Xeon).", "G₀W₀@r²SCAN quasiparticle energies with the basis correction, with their ground state (24 atoms, 16 k-points, 757 bands, 100 eV screening cutoff): 8.0 min on 4 vCPUs (Intel Xeon).", "r²SCAN+SOC single point with band energies (24 atoms, 18 k-points, with a search for the band edges): 23 min on 16 vCPUs (Intel Xeon).", "Together these used 33 vCPU-hours."]}}